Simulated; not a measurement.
{"series": "on β-Si₃N₄(0001) with 6.0 NH₂ and 6.0 NH per nm²: first BCl₃ binds at N–H and loses Cl as HCl; and in this step NH₃ replaces the grafted group's Cl with NH₂, releasing HCl, with or without a helper, whose own adsorption counts in energies from the gas", "what_changes": "the helping molecule", "about": "These values are gathered from the members' own records, and the series may have further members that aren't given here. A pair of members is compared in the methods that have both. The methods disagree on it if two put it in opposite orders, each by more than any stated margin, and it's otherwise too close to tell if one is within that margin. Signs are counted likewise. A percentage is null where the mean size is within the margin. Agreement between methods doesn't show that they're right.", "quantities": [{"quantity": "the barrier from the lowest earlier minimum on the surface to the saddle, in eV", "methods_and_checks": ["Plane-wave PAW DFT on slabs in the DFT code, with no zero-point terms. A learned potential proposed the structures, r²SCAN+rVV10 converged them, and any other method is a single point on those. This sort of step missed our check against measurements. Against 4 measured apparent activation energies, of silanes with silica's OH and of water with Al–CH₃, with zero-point terms added, r²SCAN+rVV10 was off by 0.27 eV on average (31% of their mean size), and too low in 2. On the same structures the error was 0.26 eV (30%) in HSE06-D3(BJ), 0.28 eV (33%) in rev-vdW-DF2, 0.48 eV (56%) in RPBE. Of 5 differences over 0.3 eV between those cases, r²SCAN+rVV10 had the right sign in 3, and was off by 0.45 eV (55%) on average. One reference was measured in supercritical CO₂, and one is our slope through two measured rates. No barrier of a metal precursor, or on a nitride, was checked. As a rough test of energies, one molecule's ligand exchanges in r²SCAN+rVV10 released this share of a whole cycle's measured heat, which includes the film's condensation: 72% for Al₂O₃. RPBE has no dispersion term, so can put a state that dispersion binds, as it does a large adsorbed molecule, far too high. The methods' agreement is therefore also counted without it. A value “on a cluster” is a hybrid's on the slab, corrected to the named method on a cluster that is cut from it, and so isn't independent of that hybrid's."], "members": [{"member": "none", "r²SCAN+rVV10": 0.36, "CCSD(T) on a cluster": 0.48, "HSE06-D3(BJ)": 0.39, "rev-vdW-DF2": 0.33, "RPBE": 0.34, "ωB97M-V": 0.43}, {"member": "one NH₃ from the gas, which leaves bound to the hydrogen halide", "r²SCAN+rVV10": 0.43, "CCSD(T) on a cluster": 0.63, "HSE06-D3(BJ)": 0.48, "rev-vdW-DF2": 0.41, "RPBE": 0.42, "ωB97M-V": 0.58}], "agreement": {"margin": 0.03, "all methods but CCSD(T) on a cluster and RPBE": {"on_each_member's_sign": {"agree": 2, "disagree": 0}, "on_each_pair's_order": {"agree": 1, "disagree": 0}}, "all methods": {"on_each_member's_sign": {"agree": 2, "disagree": 0}, "on_each_pair's_order": {"agree": 1, "disagree": 0}}, "HSE06-D3(BJ) against r²SCAN+rVV10": {"on_each_member's_sign": {"agree": 2, "disagree": 0}, "on_each_pair's_order": {"agree": 1, "disagree": 0}, "mean_difference": 0.04, "mean_absolute_difference_as_percent_of_the_mean_size": 10.1, "mean_absolute_difference_in_changes_between_members_as_percent_of_their_mean_size": 28.6}, "rev-vdW-DF2 against r²SCAN+rVV10": {"on_each_member's_sign": {"agree": 2, "disagree": 0}, "on_each_pair's_order": {"agree": 1, "disagree": 0}, "mean_difference": -0.025, "mean_absolute_difference_as_percent_of_the_mean_size": 6.3, "mean_absolute_difference_in_changes_between_members_as_percent_of_their_mean_size": 14.3}, "ωB97M-V against r²SCAN+rVV10": {"on_each_member's_sign": {"agree": 2, "disagree": 0}, "on_each_pair's_order": {"agree": 1, "disagree": 0}, "mean_difference": 0.11, "mean_absolute_difference_as_percent_of_the_mean_size": 27.8, "mean_absolute_difference_in_changes_between_members_as_percent_of_their_mean_size": 114.3}, "CCSD(T) on a cluster against r²SCAN+rVV10": {"on_each_member's_sign": {"agree": 2, "disagree": 0}, "on_each_pair's_order": {"agree": 1, "disagree": 0}, "mean_difference": 0.16, "mean_absolute_difference_as_percent_of_the_mean_size": 40.5, "mean_absolute_difference_in_changes_between_members_as_percent_of_their_mean_size": 114.3}, "RPBE against r²SCAN+rVV10": {"on_each_member's_sign": {"agree": 2, "disagree": 0}, "on_each_pair's_order": {"agree": 1, "disagree": 0}, "mean_difference": -0.015, "mean_absolute_difference_as_percent_of_the_mean_size": 3.8, "mean_absolute_difference_in_changes_between_members_as_percent_of_their_mean_size": 14.3}}}, {"quantity": "the largest rise on the whole way from the reactants to the products, any desorption included, in eV", "methods_and_checks": ["Plane-wave PAW DFT on slabs in the DFT code, with no zero-point terms. A learned potential proposed the structures, r²SCAN+rVV10 converged them, and any other method is a single point on those. This sort of step missed our check against measurements. Against 4 measured apparent activation energies, of silanes with silica's OH and of water with Al–CH₃, with zero-point terms added, r²SCAN+rVV10 was off by 0.27 eV on average (31% of their mean size), and too low in 2. On the same structures the error was 0.26 eV (30%) in HSE06-D3(BJ), 0.28 eV (33%) in rev-vdW-DF2, 0.48 eV (56%) in RPBE. Of 5 differences over 0.3 eV between those cases, r²SCAN+rVV10 had the right sign in 3, and was off by 0.45 eV (55%) on average. One reference was measured in supercritical CO₂, and one is our slope through two measured rates. No barrier of a metal precursor, or on a nitride, was checked. As a rough test of energies, one molecule's ligand exchanges in r²SCAN+rVV10 released this share of a whole cycle's measured heat, which includes the film's condensation: 72% for Al₂O₃. RPBE has no dispersion term, so can put a state that dispersion binds, as it does a large adsorbed molecule, far too high. The methods' agreement is therefore also counted without it. A value “on a cluster” is a hybrid's on the slab, corrected to the named method on a cluster that is cut from it, and so isn't independent of that hybrid's."], "members": [{"member": "none", "r²SCAN+rVV10": 1.18, "CCSD(T) on a cluster": 0.99, "HSE06-D3(BJ)": 1.22, "rev-vdW-DF2": 1.09, "RPBE": 0.54, "ωB97M-V": 1.06}, {"member": "one NH₃ from the gas, which leaves bound to the hydrogen halide", "r²SCAN+rVV10": 1.01, "CCSD(T) on a cluster": 0.93, "HSE06-D3(BJ)": 1.03, "rev-vdW-DF2": 0.91, "RPBE": 0.42, "ωB97M-V": 0.96}], "agreement": {"margin": 0.03, "all methods but CCSD(T) on a cluster and RPBE": {"on_each_member's_sign": {"agree": 2, "disagree": 0}, "on_each_pair's_order": {"agree": 1, "disagree": 0}}, "all methods": {"on_each_member's_sign": {"agree": 2, "disagree": 0}, "on_each_pair's_order": {"agree": 1, "disagree": 0}}, "HSE06-D3(BJ) against r²SCAN+rVV10": {"on_each_member's_sign": {"agree": 2, "disagree": 0}, "on_each_pair's_order": {"agree": 1, "disagree": 0}, "mean_difference": 0.03, "mean_absolute_difference_as_percent_of_the_mean_size": 2.7, "mean_absolute_difference_in_changes_between_members_as_percent_of_their_mean_size": 11.8}, "rev-vdW-DF2 against r²SCAN+rVV10": {"on_each_member's_sign": {"agree": 2, "disagree": 0}, "on_each_pair's_order": {"agree": 1, "disagree": 0}, "mean_difference": -0.095, "mean_absolute_difference_as_percent_of_the_mean_size": 8.7, "mean_absolute_difference_in_changes_between_members_as_percent_of_their_mean_size": 5.9}, "ωB97M-V against r²SCAN+rVV10": {"on_each_member's_sign": {"agree": 2, "disagree": 0}, "on_each_pair's_order": {"agree": 1, "disagree": 0}, "mean_difference": -0.085, "mean_absolute_difference_as_percent_of_the_mean_size": 7.8, "mean_absolute_difference_in_changes_between_members_as_percent_of_their_mean_size": 41.2}, "CCSD(T) on a cluster against r²SCAN+rVV10": {"on_each_member's_sign": {"agree": 2, "disagree": 0}, "on_each_pair's_order": {"agree": 1, "disagree": 0}, "mean_difference": -0.135, "mean_absolute_difference_as_percent_of_the_mean_size": 12.3, "mean_absolute_difference_in_changes_between_members_as_percent_of_their_mean_size": 64.7}, "RPBE against r²SCAN+rVV10": {"on_each_member's_sign": {"agree": 2, "disagree": 0}, "on_each_pair's_order": {"agree": 1, "disagree": 0}, "mean_difference": -0.615, "mean_absolute_difference_as_percent_of_the_mean_size": 56.2, "mean_absolute_difference_in_changes_between_members_as_percent_of_their_mean_size": 29.4}}}, {"quantity": "the saddle's energy from the gas, in eV", "methods_and_checks": ["Plane-wave PAW DFT on slabs in the DFT code, with no zero-point terms. A learned potential proposed the structures, r²SCAN+rVV10 converged them, and any other method is a single point on those. This sort of step missed our check against measurements. Against 4 measured apparent activation energies, of silanes with silica's OH and of water with Al–CH₃, with zero-point terms added, r²SCAN+rVV10 was off by 0.27 eV on average (31% of their mean size), and too low in 2. On the same structures the error was 0.26 eV (30%) in HSE06-D3(BJ), 0.28 eV (33%) in rev-vdW-DF2, 0.48 eV (56%) in RPBE. Of 5 differences over 0.3 eV between those cases, r²SCAN+rVV10 had the right sign in 3, and was off by 0.45 eV (55%) on average. One reference was measured in supercritical CO₂, and one is our slope through two measured rates. No barrier of a metal precursor, or on a nitride, was checked. As a rough test of energies, one molecule's ligand exchanges in r²SCAN+rVV10 released this share of a whole cycle's measured heat, which includes the film's condensation: 72% for Al₂O₃. RPBE has no dispersion term, so can put a state that dispersion binds, as it does a large adsorbed molecule, far too high. The methods' agreement is therefore also counted without it. A value “on a cluster” is a hybrid's on the slab, corrected to the named method on a cluster that is cut from it, and so isn't independent of that hybrid's."], "members": [{"member": "none", "r²SCAN+rVV10": -0.56, "CCSD(T) on a cluster": -0.4, "HSE06-D3(BJ)": -0.51, "rev-vdW-DF2": -0.48, "RPBE": 0.04, "ωB97M-V": -0.47}, {"member": "one NH₃ from the gas, which leaves bound to the hydrogen halide", "r²SCAN+rVV10": -0.96, "CCSD(T) on a cluster": -0.68, "HSE06-D3(BJ)": -0.88, "rev-vdW-DF2": -0.84, "RPBE": -0.13, "ωB97M-V": -0.76}], "agreement": {"margin": 0.03, "all methods but CCSD(T) on a cluster and RPBE": {"on_each_member's_sign": {"agree": 2, "disagree": 0}, "on_each_pair's_order": {"agree": 1, "disagree": 0}}, "all methods": {"on_each_member's_sign": {"agree": 1, "disagree": 1}, "on_each_pair's_order": {"agree": 1, "disagree": 0}}, "HSE06-D3(BJ) against r²SCAN+rVV10": {"on_each_member's_sign": {"agree": 2, "disagree": 0}, "on_each_pair's_order": {"agree": 1, "disagree": 0}, "mean_difference": 0.065, "mean_absolute_difference_as_percent_of_the_mean_size": 8.6, "mean_absolute_difference_in_changes_between_members_as_percent_of_their_mean_size": 7.5}, "rev-vdW-DF2 against r²SCAN+rVV10": {"on_each_member's_sign": {"agree": 2, "disagree": 0}, "on_each_pair's_order": {"agree": 1, "disagree": 0}, "mean_difference": 0.1, "mean_absolute_difference_as_percent_of_the_mean_size": 13.2, "mean_absolute_difference_in_changes_between_members_as_percent_of_their_mean_size": 10.0}, "ωB97M-V against r²SCAN+rVV10": {"on_each_member's_sign": {"agree": 2, "disagree": 0}, "on_each_pair's_order": {"agree": 1, "disagree": 0}, "mean_difference": 0.145, "mean_absolute_difference_as_percent_of_the_mean_size": 19.1, "mean_absolute_difference_in_changes_between_members_as_percent_of_their_mean_size": 27.5}, "CCSD(T) on a cluster against r²SCAN+rVV10": {"on_each_member's_sign": {"agree": 2, "disagree": 0}, "on_each_pair's_order": {"agree": 1, "disagree": 0}, "mean_difference": 0.22, "mean_absolute_difference_as_percent_of_the_mean_size": 28.9, "mean_absolute_difference_in_changes_between_members_as_percent_of_their_mean_size": 30.0}, "RPBE against r²SCAN+rVV10": {"on_each_member's_sign": {"agree": 1, "disagree": 1}, "on_each_pair's_order": {"agree": 1, "disagree": 0}, "mean_difference": 0.715, "mean_absolute_difference_as_percent_of_the_mean_size": 94.1, "mean_absolute_difference_in_changes_between_members_as_percent_of_their_mean_size": 57.5}}}, {"quantity": "the adsorption energy, in eV", "methods_and_checks": ["Plane-wave PAW DFT on slabs in the DFT code, with no zero-point terms. A learned potential proposed the structures, r²SCAN+rVV10 converged them, and any other method is a single point on those. This sort of step missed our check against measurements. Against 4 measured apparent activation energies, of silanes with silica's OH and of water with Al–CH₃, with zero-point terms added, r²SCAN+rVV10 was off by 0.27 eV on average (31% of their mean size), and too low in 2. On the same structures the error was 0.26 eV (30%) in HSE06-D3(BJ), 0.28 eV (33%) in rev-vdW-DF2, 0.48 eV (56%) in RPBE. Of 5 differences over 0.3 eV between those cases, r²SCAN+rVV10 had the right sign in 3, and was off by 0.45 eV (55%) on average. One reference was measured in supercritical CO₂, and one is our slope through two measured rates. No barrier of a metal precursor, or on a nitride, was checked. As a rough test of energies, one molecule's ligand exchanges in r²SCAN+rVV10 released this share of a whole cycle's measured heat, which includes the film's condensation: 72% for Al₂O₃. RPBE has no dispersion term, so can put a state that dispersion binds, as it does a large adsorbed molecule, far too high. The methods' agreement is therefore also counted without it. A value “on a cluster” is a hybrid's on the slab, corrected to the named method on a cluster that is cut from it, and so isn't independent of that hybrid's."], "members": [{"member": "none", "r²SCAN+rVV10": -0.92, "CCSD(T) on a cluster": -0.88, "HSE06-D3(BJ)": -0.91, "rev-vdW-DF2": -0.81, "RPBE": -0.3, "ωB97M-V": -0.89}, {"member": "one NH₃ from the gas, which leaves bound to the hydrogen halide", "r²SCAN+rVV10": -1.39, "CCSD(T) on a cluster": -1.31, "HSE06-D3(BJ)": -1.36, "rev-vdW-DF2": -1.25, "RPBE": -0.55, "ωB97M-V": -1.34}], "agreement": {"margin": 0.03, "all methods but CCSD(T) on a cluster and RPBE": {"on_each_member's_sign": {"agree": 2, "disagree": 0}, "on_each_pair's_order": {"agree": 1, "disagree": 0}}, "all methods": {"on_each_member's_sign": {"agree": 2, "disagree": 0}, "on_each_pair's_order": {"agree": 1, "disagree": 0}}, "HSE06-D3(BJ) against r²SCAN+rVV10": {"on_each_member's_sign": {"agree": 2, "disagree": 0}, "on_each_pair's_order": {"agree": 1, "disagree": 0}, "mean_difference": 0.02, "mean_absolute_difference_as_percent_of_the_mean_size": 1.7, "mean_absolute_difference_in_changes_between_members_as_percent_of_their_mean_size": 4.3}, "rev-vdW-DF2 against r²SCAN+rVV10": {"on_each_member's_sign": {"agree": 2, "disagree": 0}, "on_each_pair's_order": {"agree": 1, "disagree": 0}, "mean_difference": 0.125, "mean_absolute_difference_as_percent_of_the_mean_size": 10.8, "mean_absolute_difference_in_changes_between_members_as_percent_of_their_mean_size": 6.4}, "ωB97M-V against r²SCAN+rVV10": {"on_each_member's_sign": {"agree": 2, "disagree": 0}, "on_each_pair's_order": {"agree": 1, "disagree": 0}, "mean_difference": 0.04, "mean_absolute_difference_as_percent_of_the_mean_size": 3.5, "mean_absolute_difference_in_changes_between_members_as_percent_of_their_mean_size": 4.3}, "CCSD(T) on a cluster against r²SCAN+rVV10": {"on_each_member's_sign": {"agree": 2, "disagree": 0}, "on_each_pair's_order": {"agree": 1, "disagree": 0}, "mean_difference": 0.06, "mean_absolute_difference_as_percent_of_the_mean_size": 5.2, "mean_absolute_difference_in_changes_between_members_as_percent_of_their_mean_size": 8.5}, "RPBE against r²SCAN+rVV10": {"on_each_member's_sign": {"agree": 2, "disagree": 0}, "on_each_pair's_order": {"agree": 1, "disagree": 0}, "mean_difference": 0.73, "mean_absolute_difference_as_percent_of_the_mean_size": 63.2, "mean_absolute_difference_in_changes_between_members_as_percent_of_their_mean_size": 46.8}}}, {"quantity": "the reaction energy, in eV", "methods_and_checks": ["Plane-wave PAW DFT on slabs in the DFT code, with no zero-point terms. A learned potential proposed the structures, r²SCAN+rVV10 converged them, and any other method is a single point on those. This sort of step missed our check against measurements. Against 4 measured apparent activation energies, of silanes with silica's OH and of water with Al–CH₃, with zero-point terms added, r²SCAN+rVV10 was off by 0.27 eV on average (31% of their mean size), and too low in 2. On the same structures the error was 0.26 eV (30%) in HSE06-D3(BJ), 0.28 eV (33%) in rev-vdW-DF2, 0.48 eV (56%) in RPBE. Of 5 differences over 0.3 eV between those cases, r²SCAN+rVV10 had the right sign in 3, and was off by 0.45 eV (55%) on average. One reference was measured in supercritical CO₂, and one is our slope through two measured rates. No barrier of a metal precursor, or on a nitride, was checked. As a rough test of energies, one molecule's ligand exchanges in r²SCAN+rVV10 released this share of a whole cycle's measured heat, which includes the film's condensation: 72% for Al₂O₃. RPBE has no dispersion term, so can put a state that dispersion binds, as it does a large adsorbed molecule, far too high. The methods' agreement is therefore also counted without it. A value “on a cluster” is a hybrid's on the slab, corrected to the named method on a cluster that is cut from it, and so isn't independent of that hybrid's."], "members": [{"member": "none", "r²SCAN+rVV10": -0.06, "CCSD(T) on a cluster": -0.09, "HSE06-D3(BJ)": -0.03, "rev-vdW-DF2": -0.04, "RPBE": -0.03, "ωB97M-V": -0.1}, {"member": "one NH₃ from the gas, which leaves bound to the hydrogen halide", "r²SCAN+rVV10": -0.54, "CCSD(T) on a cluster": -0.38, "HSE06-D3(BJ)": -0.48, "rev-vdW-DF2": -0.49, "RPBE": -0.34, "ωB97M-V": -0.44}], "agreement": {"margin": 0.03, "all methods but CCSD(T) on a cluster and RPBE": {"on_each_member's_sign": {"agree": 1, "disagree": 0, "too_close_to_tell": 1}, "on_each_pair's_order": {"agree": 1, "disagree": 0}}, "all methods": {"on_each_member's_sign": {"agree": 1, "disagree": 0, "too_close_to_tell": 1}, "on_each_pair's_order": {"agree": 1, "disagree": 0}}, "HSE06-D3(BJ) against r²SCAN+rVV10": {"on_each_member's_sign": {"agree": 1, "disagree": 0, "too_close_to_tell": 1}, "on_each_pair's_order": {"agree": 1, "disagree": 0}, "mean_difference": 0.045, "mean_absolute_difference_as_percent_of_the_mean_size": 15.0, "mean_absolute_difference_in_changes_between_members_as_percent_of_their_mean_size": 6.3}, "rev-vdW-DF2 against r²SCAN+rVV10": {"on_each_member's_sign": {"agree": 2, "disagree": 0}, "on_each_pair's_order": {"agree": 1, "disagree": 0}, "mean_difference": 0.035, "mean_absolute_difference_as_percent_of_the_mean_size": 11.7, "mean_absolute_difference_in_changes_between_members_as_percent_of_their_mean_size": 6.3}, "ωB97M-V against r²SCAN+rVV10": {"on_each_member's_sign": {"agree": 2, "disagree": 0}, "on_each_pair's_order": {"agree": 1, "disagree": 0}, "mean_difference": 0.03, "mean_absolute_difference_as_percent_of_the_mean_size": 23.3, "mean_absolute_difference_in_changes_between_members_as_percent_of_their_mean_size": 29.2}, "CCSD(T) on a cluster against r²SCAN+rVV10": {"on_each_member's_sign": {"agree": 2, "disagree": 0}, "on_each_pair's_order": {"agree": 1, "disagree": 0}, "mean_difference": 0.065, "mean_absolute_difference_as_percent_of_the_mean_size": 31.7, "mean_absolute_difference_in_changes_between_members_as_percent_of_their_mean_size": 39.6}, "RPBE against r²SCAN+rVV10": {"on_each_member's_sign": {"agree": 1, "disagree": 0, "too_close_to_tell": 1}, "on_each_pair's_order": {"agree": 1, "disagree": 0}, "mean_difference": 0.115, "mean_absolute_difference_as_percent_of_the_mean_size": 38.3, "mean_absolute_difference_in_changes_between_members_as_percent_of_their_mean_size": 35.4}}}]}